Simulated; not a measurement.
{"formula": "CaSnB2S6", "space_group": "R-3", "property": "electric field gradients and quadrupole couplings", "method": {"name": "r²SCAN", "program": "dft", "known_error": "In our tests on 74 crystals, 83 quadrupole couplings of various elements lay typically 10% from the measured ones, and within 25% four times in five, though small ones can be far off."}, "notes": ["The gradients are for atoms at rest. Vzz is the tensor's principal value of largest size. A coupling is the size of eQVzz/h, for the isotope's tabulated quadrupole moment Q (Stone, IAEA, INDC(NDS)-0833, 2021).", "Spin–orbit coupling is left out, which can move the gradients at and beside Sn. In our tests it moved some heavy elements' by next to nothing, and Bi's in Bi₂Se₃ by over half.", "The remaining notes are on the crystal's structure and ground state.", "The gap in r²SCAN is typically 20 to 30% too narrow, by our tests."], "caution": "Some of these results are doubtful; see the notes after them.", "structure": {"cell": {"a": 6.062, "c": 19.936}, "sites": [["Ca", "3a", 0, 0, 0], ["Sn", "3b", 0, 0, 0.5], ["B", "6c", 0, 0, 0.2381], ["S", "18f", 0.0118, 0.3039, 0.2429]], "relaxed_in": "r²SCAN", "starting_structure": "a calculated one from the Open Quantum Materials Database"}, "values": {"sites": {"Ca": {"Vzz_1e21_V_per_m2": -1.79, "asymmetry": 0.0, "isotope": "43Ca", "quadrupole_coupling_size_MHz": 1.77, "highest_NQR_line_MHz": 0.379}, "Sn": {"Vzz_1e21_V_per_m2": -0.078, "asymmetry": 0.0}, "B": {"Vzz_1e21_V_per_m2": 2.41, "asymmetry": 0.0, "Vzz_axis": "along c", "isotope": "11B", "quadrupole_coupling_size_MHz": 2.36, "highest_NQR_line_MHz": 1.18}, "S": {"Vzz_1e21_V_per_m2": -10.9, "asymmetry": 0.83, "isotope": "33S", "quadrupole_coupling_size_MHz": 18.2, "highest_NQR_line_MHz": 10.1}}}, "ground_state": {"method": "r²SCAN", "program": "dft", "energy_above_hull_meV_per_atom": 74, "magnetic_order": "none"}, "notes_on_the_results": {"notes": ["By Löwdin's projections, B's p orbital along the axis of Vzz holds 0.60 electrons, and the two across it 0.83 each on average. These counts move charge from anions to cations, so they compare only between sites with like neighbours, and to about 0.03 electron. In our tests such counts followed large changes of a gradient, but not always those of about 10%.", "Where the asymmetry is near 1, Vzz's sign and axis say little."]}, "run_times": {"this_property": ["r²SCAN single point with electric field gradients (10 atoms, 196 k-points): 8 s on 4 vCPUs (AMD EPYC).", "r²SCAN single point (10 atoms, 196 k-points): 9 s on 4 vCPUs (AMD EPYC).", "Together these used 68 vCPU-seconds."]}}